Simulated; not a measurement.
{"formula": "Cd5(BO3)3Cl", "space_group": "Cm", "property": "band gap", "method": {"name": "HSE06, without phonons or spin–orbit coupling, but for the values that name the coupling", "program": "dft", "known_error": "In our tests on 31 oxides and halides of Zn, Cd, Ga, In, Ge, Sn or Sb, HSE06's gap was nearly always narrower than the measured one, by 0.55 eV on average."}, "notes": ["Coordinates of k are in the reciprocal axes of the conventional cell."], "values": {"band_gap_eV": 3.52, "gap_type": "indirect", "valence_top_at": "zone-boundary point k = (0, 0, 0.5)", "conduction_bottom_at": "Γ", "least_direct_gap_eV": 3.63, "least_direct_gap_at": "Γ", "band_gap_with_spin_orbit_eV": 3.51}, "structure": {"cell": {"a": 8.208, "b": 16.065, "c": 3.487, "beta": 99.17}, "sites": [["Cd", "2a", 0, 0, 0], ["Cd", "4b", 0.0722, 0.3716, 0.2532], ["Cd", "4b", 0.1982, 0.1755, 0.6018], ["B", "2a", 0.332, 0, 0.6603], ["B", "4b", 0.3796, 0.3012, 0.0217], ["O", "2a", 0.1619, 0, 0.564], ["O", "4b", 0.0181, 0.1479, 0.0365], ["O", "4b", 0.2271, 0.3202, 0.8112], ["O", "4b", 0.3892, 0.2278, 0.2287], ["O", "4b", 0.4101, 0.076, 0.7047], ["Cl", "2a", 0.7615, 0, 0.3975]], "relaxed_in": "r²SCAN", "starting_structure": "a measured one from the Crystallography Open Database"}, "ground_state": {"method": "r²SCAN", "program": "dft", "energy_above_hull_meV_per_atom": 4, "band_gap_eV": 2.44, "magnetic_order": "none"}, "notes_on_the_results": {"notes": ["The gap with spin–orbit coupling is HSE06's, less the 0.01 eV that the coupling takes from the gap in r²SCAN on this structure."]}, "run_times": {"this_property": ["HSE06 single point with band energies (18 atoms, 48 k-points, bands at 2 k-points): 53 s on 16 vCPUs (AMD EPYC).", "r²SCAN+SOC single point with band energies (18 atoms, 48 k-points, with a search for the band edges over many further k-points): 60 s on 16 vCPUs (AMD EPYC).", "Together these used 30 vCPU-minutes.", "Of these, the runs added for a study of the band edges with spin–orbit coupling (methods run: r²SCAN+SOC) used 16 vCPU-minutes.", "A calculation may also rest on runs that weren't added for it."]}}